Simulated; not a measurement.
{"guest": "Si", "face": "γ-TiAl(110)", "about": "Si on the face and between the atoms under it. That bears on whether it gathers at the face of a growing film of TiAl, or is buried in it. The face was cut from the crystal with a = 2.81, c = 4.06 Å, with Al outermost. Its indices are those of the usual four-atom cell, whose a is √2 times that one. In r²SCAN+rVV10 a thinner clean slab has a lower magnetic state, which isn't used.", "coverage": "1 Si atom in the cell, or 1.5 on each nm²", "method": "Plane-wave PAW DFT in VASP 6.6.1, with its usual datasets at 450 eV. rev-vdW-DF2 made the structures, from the proposals of the learned potential PET-MAD. RPBE, BEEF-vdW and r²SCAN+rVV10 are single points on those, with all lengths scaled to each one's own lattice. The face is an ideal one, in a small cell with no other defect, and energies are electronic unless they say otherwise. The slab is Al30Ti24, 11.2 Å thick with its lowest 18 atoms held, in a cell of 0.68 nm² by 24.7 Å. Its k-mesh is 3×3 for structures and 4×4 shifted for energies, which are extrapolated from a Gaussian smearing of 0.2 eV, and have a dipole correction. The slab's runs have no spin, and each state was tested for a magnet from one start in rev-vdW-DF2. Against rev-vdW-DF2's, lengths are +1.2% in RPBE, +0.4% in BEEF-vdW, +0.0% in r²SCAN+rVV10. A depth is measured from the surface that a ball of radius 4 Å traces as it rolls over the film's nuclei. An atom is on the face where that is negative, shallow down to 2.15 Å, and deep from there to 5 Å.", "search": "PET-MAD relaxed 109 starts of the atom, on the face and under it, and found 5 minima that leave the other atoms on their sites. DFT relaxed the lowest few of each zone, and also started in up to three shallow holes where PET-MAD has no minimum. A zone's state is the lowest that ended there. Any structure in which whole planes of the film had slid was set aside, even if lower, since these values are for the unfaulted film. PET-MAD then tried 96 bands between near minima, and 48 pushes of the atom. A top is the highest saddle that DFT converged on the lowest route that was found between two states, and was followed down on both sides. A route may begin at any site on the face whose depth is less than −0.8 Å, since moves along the face are taken to be easier. A lower state or route may exist, and a hop this near the face needn't have the bulk's barrier. Last, as a test, each buried state with a film atom over 0.6 Å off its clean site was shaken at random, by about 0.08 Å an atom, and relaxed again. One such shake can miss an unstable state.", "known_errors": ["Our check against measurements, mostly quoted ones, had only lone atoms in pure metals, with no halogen and only two on a lattice site. It added the interstitials' zero-point energies. For the deepest H's energy against the enthalpy of solution in the bulk, in 14 cases (H), rev-vdW-DF2 was off by a mean 0.11 eV (24% of their mean size), and by 21% in the changes between them, which met our mark. The first figure is 42% in RPBE, 52% in BEEF-vdW and 23% in r²SCAN+rVV10. For the face's state against the deepest, beside the enthalpy of segregation, in 15 cases (C, S, Si and H), rev-vdW-DF2 was off by a mean 0.29 eV (23% of their mean size), and by 56% in the changes between them, which missed our mark. The first figure is 25% in RPBE, 25% in BEEF-vdW and 30% in r²SCAN+rVV10. Those on a lattice site were off by 0.70 eV (50%) and 0.75 eV (79%), against measurements that we had marked beforehand as weak.", "For the barriers against measured ones, most of which are of diffusion in the bulk and were set beside the inner hop's, in 15 cases (C, H, N and O), rev-vdW-DF2 was off by a mean 0.24 eV (18% of their mean size), and by 34% in the changes between them, which missed our mark. The first figure is 17% in RPBE, 19% in BEEF-vdW and 19% in r²SCAN+rVV10.", "In random samples, the differences between a case's states and tops moved by a mean 0.01 eV (1% of their mean size) and at most 0.10 eV, in 174 cases, with two more k-points each way in rev-vdW-DF2. Lone atoms' formation energies then moved by a mean 0.01 eV (1% of their mean size) and at most 0.14 eV, in 171 cases. The Bader charges' grid wasn't tested.", "Our DFT code, a second code with its own datasets, differed on the energies between states and tops by a mean 0.02 eV (1% of their mean size) and at most 0.14 eV, in 122 cases, and in r²SCAN+rVV10 by a mean 0.02 eV (1% of their mean size) and at most 0.15 eV, in 122 cases. It didn't repeat the formation energies.", "On lattice sites, a larger slab moved those differences in rev-vdW-DF2 by a mean 0.11 eV (13% of their mean size) and at most 0.53 eV, in 18 cases, and the formation energies by a mean 0.09 eV (5% of their mean size) and at most 0.59 eV, in 20 cases.", "Between the atoms, a larger slab moved those differences in rev-vdW-DF2 by a mean 0.08 eV (4% of their mean size) and at most 0.37 eV, in 9 cases, and the formation energies by a mean 0.05 eV (4% of their mean size) and at most 0.20 eV, in 9 cases.", "With three times the starts, on the same potential, 1 of 119 states and 1 of 15 tops were new or over 0.05 eV lower."], "states": {"on the face": {"formation_energy_eV": {"from": "solid Si", "rev-vdW-DF2": 0.09, "RPBE": 0.05, "BEEF-vdW": 0.08, "r²SCAN+rVV10": 0.11, "range": "0.06 eV, of values near zero", "signs": "agree"}, "in_rev-vdW-DF2": {"depth_Å": -1.75, "height_over_the_clean_face's_outermost_atoms_Å": 1.04, "nearest_neighbours_Å": {"Al": [2.47, 2.48], "Ti": [2.58]}, "bader_charge_e": -1.39, "largest_move_of_a_film_atom_Å": 0.19, "strain_energy_of_the_film_without_its_guests_on_the_structures_mesh_eV": 0.2, "wavenumbers_cm-1": "65 216 264", "it_and_its_neighbours_Å": "Si 0.00 0.00 1.04; Al 2.28 0.10 0.09; Al -1.86 -1.34 0.09; Ti -0.28 0.72 -1.43"}}, "shallow": {"formation_energy_eV": {"from": "solid Si", "rev-vdW-DF2": 1.98, "RPBE": 1.86, "BEEF-vdW": 2.03, "r²SCAN+rVV10": 2.23, "range": "0.37 eV, 18% of their mean size", "signs": "agree"}, "energy_over_that_on_the_face_eV": {"rev-vdW-DF2": 1.89, "RPBE": 1.82, "BEEF-vdW": 1.95, "r²SCAN+rVV10": 2.11, "range": "0.29 eV, 15% of their mean size", "signs": "agree"}, "in_rev-vdW-DF2": {"depth_Å": 1.55, "height_over_the_clean_face's_outermost_atoms_Å": -2.16, "nearest_neighbours_Å": {"Al": [2.31, 2.39, 2.7], "Ti": [2.36, 2.37, 2.44, 2.46]}, "bader_charge_e": -2.19, "largest_move_of_a_film_atom_Å": 0.96, "strain_energy_of_the_film_without_its_guests_on_the_structures_mesh_eV": 2.73, "wavenumbers_cm-1": "336 357 456", "it_and_its_neighbours_Å": "Si 0.00 0.00 -2.16; Al 2.05 0.73 -2.95; Ti -1.12 1.32 -0.55; Ti -0.10 -1.69 -0.50; Al -2.22 -0.75 -2.61; Ti 0.24 -1.42 -4.13; Ti -0.70 1.29 -4.13; Al 1.66 0.60 -0.11"}}, "deep": {"formation_energy_eV": {"from": "solid Si", "rev-vdW-DF2": 2.95, "RPBE": 2.78, "BEEF-vdW": 2.95, "r²SCAN+rVV10": 3.08, "range": "0.30 eV, 10% of their mean size", "signs": "agree"}, "energy_over_that_on_the_face_eV": {"rev-vdW-DF2": 2.86, "RPBE": 2.73, "BEEF-vdW": 2.87, "r²SCAN+rVV10": 2.97, "range": "0.24 eV, 8% of their mean size", "signs": "agree"}, "in_rev-vdW-DF2": {"depth_Å": 4.26, "height_over_the_clean_face's_outermost_atoms_Å": -4.5, "nearest_neighbours_Å": {"Al": [2.21, 2.35, 2.36], "Ti": [2.45, 2.45]}, "bader_charge_e": -2.43, "largest_move_of_a_film_atom_Å": 0.81, "strain_energy_of_the_film_without_its_guests_on_the_structures_mesh_eV": 3.73, "wavenumbers_cm-1": "329 364 432", "it_and_its_neighbours_Å": "Si 0.00 0.00 -4.50; Al 0.46 -1.46 -6.09; Al -0.73 2.03 -5.42; Al 0.19 -0.62 -2.22; Ti 1.80 1.53 -3.84; Ti -2.37 0.08 -3.86"}}}, "barriers": {"rates": "By transition-state theory for one atom, at kT/h over the highest in free energy of the top and the two states, with no tunnelling or count of equivalent paths. Only that atom vibrates, harmonically and as in rev-vdW-DF2, with modes under 50 cm⁻¹ raised to that. At a top it has the two modes across its own motion.", "°C": [200, 300, 400], "from the face to the shallow state": {"route": "PET-MAD's route has 4 saddles, of which DFT tried the highest 3. DFT tried the tops of 2 routes.", "inward": {"barrier_eV": {"rev-vdW-DF2": 1.89, "RPBE": 1.84, "BEEF-vdW": 1.95, "r²SCAN+rVV10": 2.13, "range": "0.29 eV, 15% of their mean size"}, "rev-vdW-DF2_zero_point_change_to_the_top_eV": 0.02, "rev-vdW-DF2_prefactor_at_300_°C_per_s": "9.1e+11", "log10_rate_constant_per_s": {"rev-vdW-DF2": [-8.4, -4.8, -2.3], "RPBE": [-7.7, -4.3, -1.9], "BEEF-vdW": [-9.0, -5.4, -2.8], "r²SCAN+rVV10": [-10.8, -6.9, -4.1], "range": [3.1, 2.6, 2.2]}}, "outward": {"no_single_barrier_or_rate": "In rev-vdW-DF2 on the structures' mesh, the route passes a minimum 1.10 eV under this state, at a depth of 0.8 Å, from which it has to climb 0.77 eV. That minimum would hold the atom, and the top's height wouldn't give the time that this way takes.", "top_over_this_state_eV": {"rev-vdW-DF2": 0.0, "RPBE": 0.02, "BEEF-vdW": 0.0, "r²SCAN+rVV10": 0.01, "range": "0.02 eV, of values near zero"}}, "top_in_rev-vdW-DF2": {"depth_Å": 1.52, "height_over_the_clean_face's_outermost_atoms_Å": -2.12, "nearest_neighbours_Å": {"Al": [2.32, 2.4, 2.66], "Ti": [2.37, 2.38, 2.44, 2.5]}, "bader_charge_e": -2.19, "largest_move_of_a_film_atom_Å": 1.06, "strain_energy_of_the_film_without_its_guests_on_the_structures_mesh_eV": 2.83, "wavenumbers_cm-1": "360 442", "it_and_its_neighbours_Å": "Si 0.00 0.00 -2.12; Al 2.01 0.83 -2.94; Ti -1.16 1.38 -0.59; Ti -0.22 -1.67 -0.45; Al -2.26 -0.66 -2.59; Ti 0.21 -1.35 -4.14; Ti -0.72 1.36 -4.09; Al 1.60 0.67 -0.11"}, "minima_on_its_two_sides_in_rev-vdW-DF2": {"outer": {"is": "with one of the film's atoms moved by over 1.5 Å", "depth_Å": 0.76, "eV_against_the_top_on_the_structures_mesh": -1.1}, "inner": {"is": "shallow", "depth_Å": 1.54, "eV_against_the_top_on_the_structures_mesh": 0.0}}}, "from the shallow state to the deep state": {"route": "PET-MAD's route has 7 saddles, of which DFT tried the highest 3. DFT tried the tops of 3 routes.", "inward": {"no_single_barrier_or_rate": "In rev-vdW-DF2 on the structures' mesh, the route passes a minimum 1.99 eV under this state, at a depth of 2.5 Å, from which it has to climb 3.02 eV. That minimum would hold the atom, and the top's height wouldn't give the time that this way takes.", "top_over_this_state_eV": {"rev-vdW-DF2": 1.06, "RPBE": 1.02, "BEEF-vdW": 1.02, "r²SCAN+rVV10": 0.98, "range": "0.08 eV, 8% of their mean size"}}, "outward": {"no_single_barrier_or_rate": "In rev-vdW-DF2 on the structures' mesh, the route passes a minimum 2.94 eV under this state, at a depth of 2.5 Å, from which it has to climb 2.91 eV. That minimum would hold the atom, and the top's height wouldn't give the time that this way takes.", "top_over_this_state_eV": {"rev-vdW-DF2": 0.09, "RPBE": 0.11, "BEEF-vdW": 0.09, "r²SCAN+rVV10": 0.12, "range": "0.03 eV, 29% of their mean size"}}, "top_in_rev-vdW-DF2": {"depth_Å": 3.92, "height_over_the_clean_face's_outermost_atoms_Å": -4.13, "nearest_neighbours_Å": {"Al": [2.27, 2.33, 2.44, 2.57], "Ti": [2.41, 2.41, 2.74, 2.74]}, "bader_charge_e": -2.49, "largest_move_of_a_film_atom_Å": 0.7, "strain_energy_of_the_film_without_its_guests_on_the_structures_mesh_eV": 3.2, "wavenumbers_cm-1": "356 367", "it_and_its_neighbours_Å": "Si 0.00 0.00 -4.13; Al 0.39 -1.26 -5.98; Al 0.29 -0.97 -2.04; Ti 1.88 1.50 -3.97; Ti -2.40 0.00 -3.97; Al -0.70 1.93 -5.45; Al -0.70 1.93 -2.58; Ti 2.40 -1.31 -4.03; Ti -1.12 -2.50 -4.02"}, "minima_on_its_two_sides_in_rev-vdW-DF2": {"outer": {"is": "with one of the film's atoms moved by over 1.5 Å", "depth_Å": 2.46, "eV_against_the_top_on_the_structures_mesh": -3.02}, "inner": {"is": "deep", "depth_Å": 4.24, "eV_against_the_top_on_the_structures_mesh": -0.09}}}}, "doubts": ["Some of these results are doubtful; see the notes after them."], "notes_on_the_results": {"doubts": ["The state on the face isn't the lowest that was found. A structure with one of the film's atoms moved by over 1.5 Å lies 0.09 eV lower, in rev-vdW-DF2 on the structures' mesh, and such structures weren't sought for themselves.", "The shallow state has a whole plane of the film shifted sideways by 0.3 Å, so its energy may depend on the slab's size.", "The shallow state isn't the lowest that was found. A structure with one of the film's atoms moved by over 1.5 Å lies 1.10 eV lower, in rev-vdW-DF2 on the structures' mesh, and such structures weren't sought for themselves.", "The deep state has a whole plane of the film shifted sideways by 0.3 Å, so its energy may depend on the slab's size.", "The deep state isn't the lowest that was found. A structure with one of the film's atoms moved by over 1.5 Å lies 2.94 eV lower, in rev-vdW-DF2 on the structures' mesh, and such structures weren't sought for themselves.", "The top before the shallow state has a whole plane of the film shifted sideways by 0.3 Å, so its energy may depend on the slab's size.", "The top before the shallow state isn't on PET-MAD's lowest route, which gave none in DFT, so it may be too high. Its highest saddle lay under one of the two states.", "The top before the shallow state is mainly a motion of other atoms than the one that goes in, so its prefactors are rough."]}, "run_times": ["rev-vdW-DF2 single points on a crystal at several volumes in VASP, 2 runs (2 atoms): 267 to 395 s each on 16 vCPUs (AMD EPYC, Intel Xeon).", "RPBE single points on a crystal at several volumes in VASP, 2 runs (2 atoms): 23 to 44 s each on 16 vCPUs (AMD EPYC).", "BEEF-vdW single points on a crystal at several volumes in VASP, 2 runs (2 atoms): 256 to 395 s each on 16 vCPUs (AMD EPYC, Intel Xeon).", "r²SCAN+rVV10 single points on a crystal at several volumes in VASP, 2 runs (2 atoms): 143 to 367 s each on 16 vCPUs (AMD EPYC).", "a search with the learned potential PET-MAD, 6 runs (54 to 55 atoms): 21 to 5,387 s each on 16 vCPUs (AMD EPYC, Intel Xeon).", "rev-vdW-DF2 relaxation of a slab in VASP, with the learned potential PET-MAD choosing the steps, 15 runs (54 to 55 atoms): 397 to 2,836 s each on 16 vCPUs (AMD EPYC, Intel Xeon).", "rev-vdW-DF2 single point on a slab in VASP, with Bader's charges by critic2, 7 runs (54 to 55 atoms): 570 to 737 s each on 16 vCPUs (AMD EPYC, Intel Xeon).", "RPBE, BEEF-vdW and r²SCAN+rVV10 single points on a slab in VASP, 6 runs (54 to 55 atoms): 2,292 to 3,960 s each on 16 vCPUs (AMD EPYC, Intel Xeon).", "rev-vdW-DF2 test for spin in VASP (54 atoms): 1,442 s on 16 vCPUs (AMD EPYC).", "rev-vdW-DF2 test for spin, force constants of a guest, and single point without it in VASP, 5 runs (55 atoms): 2,412 to 3,005 s each on 16 vCPUs (AMD EPYC, Intel Xeon).", "rev-vdW-DF2 search for a saddle in VASP, with the learned potential PET-MAD choosing the steps, 9 runs (55 atoms): 1,183 to 3,197 s each on 16 vCPUs (AMD EPYC, Intel Xeon).", "rev-vdW-DF2 relaxations from a saddle's two sides in VASP, with the learned potential PET-MAD choosing the steps, 4 runs (55 atoms): 2,515 to 6,015 s each on 16 vCPUs (AMD EPYC, Intel Xeon).", "rev-vdW-DF2 band between two minima in VASP, with the learned potential PET-MAD choosing the steps, 2 runs (55 atoms): 5,062 to 14,450 s each on 32 vCPUs (AMD EPYC, Intel Xeon)."]}